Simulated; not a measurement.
{"formula": "K2DyBiS4", "space_group": "P2/m", "property": "refractive index and optical absorption", "method": {"name": "r²SCAN+rVV10 by independent particles, moved to HSE06's gap, without excitons, local fields, phonons or spin–orbit coupling", "program": "Our DFT code (and our DFT code for the ground state's spin–orbit coupling)", "known_error": "We have no test with 4f electrons held in the core, and in our tests on 54 other crystals with direct gaps over 1.2 eV, it missed the refractive index measured below the gap by 3% on average."}, "notes": ["If p, d or f levels of Bi form a band edge, spin–orbit coupling mixes them, which can shrink the spread between polarisations. The 4f electrons of Dy are held in the core, so every transition from or to them is missing, and the real crystal can absorb light below these onsets.", "The onsets share the error of HSE06's gap. In our tests on 56 compounds of Tl, Pb or Bi, HSE06 without spin–orbit coupling missed the measured gap by 0.5 eV on average, and was usually too wide.", "Coordinates of k are in the reciprocal axes of the conventional cell.", "The remaining notes are on the crystal's structure and ground state.", "Dy is calculated as trivalent, with its 4f electrons held in the core, so their moment and levels are left out. Its PAW file is pslibrary's, regenerated with an added f projector that was set by agreement with VASP.", "Without spin–orbit coupling, the gap in r²SCAN+rVV10 of a compound of Pb, Bi or Po can be far wider than the real one, as it is in PbTe and Bi₂Te₃.", "With spin–orbit coupling a gap in r²SCAN+rVV10 is usually too narrow, so it needn't be nearer the real one than the gap without."], "structure": {"cell": {"a": 7.073, "b": 4.055, "c": 7.638, "beta": 107.71}, "sites": [["K", "1a", 0, 0, 0], ["K", "1e", 0.5, 0.5, 0], ["Dy", "1f", 0, 0.5, 0.5], ["Bi", "1g", 0.5, 0, 0.5], ["S", "2m", 0.2283, 0, 0.7059], ["S", "2n", 0.2553, 0.5, 0.2894]], "relaxed_in": "r²SCAN+rVV10", "starting_structure": "a calculated one from the Alexandria database"}, "values": {"refractive_index_at_long_wavelengths": 2.44, "electronic_permittivity": 5.95, "refractive_index_at_589_nm": 2.61, "refractive_index_at_589_nm_by_polarisation": {"nearly perpendicular to the ab plane": 2.44, "along b": 2.7, "at 4° from a": 2.7}, "birefringence_at_long_wavelengths": 0.194, "birefringence_at_589_nm": 0.256, "abbe_number": 11, "onset_of_direct_absorption_at_1_per_μm_eV": 3.14, "onset_above_band_gap_eV": 0.3, "onset_of_direct_absorption_at_10_per_μm_eV": 3.72, "direct_absorption_at_589_nm_per_μm": 0, "efficiency_of_an_ideal_solar_cell_0.5_μm_thick_by_direct_absorption_percent": 3.2}, "ground_state": {"method": "r²SCAN+rVV10", "program": "Our DFT code, and our DFT code for spin–orbit coupling", "energy_above_hull_meV_per_atom": 1, "magnetic_order_without_4f_moments": "none"}, "notes_on_the_results": {"notes": ["Every transition is moved up by 0.38 eV, which makes the least direct gap 2.99 eV, as in HSE06. The band gap in HSE06 is 2.85 eV, and without phonons nothing is absorbed between the two.", "The transition across r²SCAN+rVV10's least direct gap, at the zone-boundary point k = (0.5, 0, 0), is allowed: its Kane energy 2|p|²/m is 1.38 eV, as a mean over polarisations.", "Some polarisation reaches 1 per μm at 3.01 eV, and at 3.51 eV all of them do, a spread of 0.50 eV. The first polarisation lies perpendicular to the bc plane and the last at 28° from c, 64° apart.", "Up to 10 eV, the mean ε₂, smoothed by 0.1 eV, has peaks of 12 at 4.6 eV and 11 at 5.3 eV.", "The mean indices, the absorption, its onsets and the efficiency are from n and k averaged over the three principal polarisations, whose permittivities are the eigenvalues of the complex tensor. The electronic permittivity is the mean of those eigenvalues in the static limit, and so needn't be the mean index squared.", "Sunlight (AM1.5G) offers 2.8 mA/cm² above the band gap of 2.85 eV, of which a film 500 nm thick on a mirror, with no reflection at its front, absorbs 1.4 by direct transitions. With only the radiative loss of a perfect absorber with that gap, a film's efficiency would be 3.2%.", "Spin–orbit coupling, which is left out, narrows the least direct gap by an estimated 0.58 eV, and may move the onsets by as much. The Abbe number would be lower, with the edge so near to blue light. A solar cell's efficiency could be far from this one. That estimate is from r²SCAN's gaps with and without the coupling, in our DFT code.", "The remaining notes are on the crystal's structure and ground state.", "The earlier builds can't add it with PAW files that hold 4f electrons in the core. The two runs' gaps are 1.95 eV with the coupling and 2.48 eV without it, and the gap that is given adds that change to the ground state's own."]}, "run_times": {"this_property": ["Our DFT code, HSE06 single point with band energies (8 atoms, 50 k-points, bands at 7 k-points): 84 s on 16 vCPUs (Intel Xeon).", "Our DFT code, r²SCAN+rVV10 single point with independent-particle optics (8 atoms, 80 k-points, 78 bands, k·p interpolation between the k-points): 30 s on 4 vCPUs (Intel Xeon).", "Our DFT code, r²SCAN+rVV10 single point with independent-particle optics (8 atoms, 80 k-points, 1 k-point for the optics, 22 empty bands): 17 s on 4 vCPUs (Intel Xeon).", "Together these used 26 vCPU-minutes."]}}